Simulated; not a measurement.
{"formula": "Ba3SrIr2O9", "space_group": "P-3m1", "property": "orbital make-up of the electronic states", "method": {"name": "r²SCAN, with Löwdin's projections of the states", "program": "our DFT code", "known_error": "In our tests on 61 crystals, our DFT code and VASP agreed within 0.05 eV on a centre and 1 point on a share nine times in ten, but another choice of orbitals often changes a share by 10 to 60% of itself, and typically moves a centre by 0.1 eV, or by 0.3 for an early metal's d and 0.7 for a metal's p."}, "notes": ["Our DFT code projects the states on free atoms' orbitals, made orthogonal by Löwdin's method, and our own script averages over energy, so counts and shares are approximate.", "A shell's centre is the mean energy of the middle 80% of its filled states, over all its element's atoms, and its marks are the means around their 10% and 90% points. Its count includes its share of the bonds, so a formally empty shell has one too.", "What a shell has below the lowest energy that is counted, as in the 2s bands of N, O and F, is left out, so its count can be short.", "Energies are from the Fermi level, and states are counted down to −12 eV, or −17 for Ba 5p. A shell may have gaps between its marks, so its centre is a mean and needn't be a level. Weight in a distant band can pull a mark far out, and the centre too.", "Densities of states are of both spins, and are converged to about 5%, except beside narrow peaks and in dips. Those at the Fermi level are averaged over about 0.1 eV, so beside a steep edge they take in its tail.", "The rest of the states lies in shells that aren't named, such as most elements' outer s, or in no orbital, as between the atoms. Most metals' empty p shells aren't projected on, so their neighbours' counts and shares take in part of that weight.", "The empty d shells of Ba and Sr are projected on for the shares, and not for the counts.", "The d shells of Ba and Sr are wide enough to take in part of the neighbours' states, so their weight at the Fermi level can be too high.", "These states are calculated without spin–orbit coupling, which would split Ba 5p and Ir 5d.", "The remaining notes are on the crystal's structure and ground state.", "Without a U, r²SCAN can turn an insulating oxide or halide with moments into a metal.", "The magnetic orders were compared without spin–orbit coupling, which is strong on Ir, and can change which is lowest.", "r²SCAN can give a metal moments that are too large, or that the real one lacks, and can choose the wrong order."], "caution": "The crystal's structure or ground state is in some doubt; see the notes after the results.", "values": {"filled_shells": {"Ba 5p": {"electrons_per_atom": 5.9, "centre_eV": -12.24, "lower_mark_eV": -12.5, "upper_mark_eV": -11.4}, "Ir 5d": {"electrons_per_atom": 6.3, "centre_eV": -4.64, "lower_mark_eV": -7.2, "upper_mark_eV": -0.5}, "O 2p": {"electrons_per_atom": 5.0, "centre_eV": -3.5, "lower_mark_eV": -6.5, "upper_mark_eV": -1.4}}, "states_at_the_fermi_level_per_eV_per_atom": 0.16, "mean_states_per_eV_per_atom_in_ranges_from_the_fermi_level": {"−1.5 to 0 eV": 0.34, "−0.3 to 0 eV": 0.16, "0 to 0.3 eV": 0.19, "0 to 1.5 eV": 0.18}, "shares_at_the_fermi_level_percent": {"Ir 5d": 51, "O 2p": 42, "Ba 5d": 3, "Sr 4d": 1, "the rest": 2}, "states_at_the_fermi_level_per_eV_per_atom_of_its_element": {"Ba 5d": 0.028, "Sr 4d": 0.023, "Ir 5d": 0.62, "O 2p": 0.11}}, "structure": {"cell": {"a": 5.889, "c": 7.355}, "sites": [["Ba", "1a", 0, 0, 0], ["Ba", "2d", "1/3", "2/3", 0.3233], ["Sr", "1b", 0, 0, 0.5], ["Ir", "2d", "1/3", "2/3", 0.8472], ["O", "3e", 0.5, 0, 0], ["O", "6i", 0.1813, 0.8187, 0.6962]], "relaxed_in": "r²SCAN", "starting_structure": "a calculated one from the Alexandria database"}, "ground_state": {"method": "r²SCAN", "program": "our DFT code", "energy_above_hull_meV_per_atom": 9, "magnetic_order": "ferromagnetic", "kind_of_order_is_decided_in_this_method": false}, "notes_on_the_results": {"notes": ["Within 1.5 eV of the Fermi level the density of states, per eV and atom and averaged over about 0.1 eV, is highest (0.73) at −0.55 eV. It stays above half of that from −0.83 to −0.33 eV. Within 1.5 eV of the Fermi level it is lowest (0.000) at +1.45 eV.", "The remaining notes are on the crystal's structure and ground state.", "The magnetic order is undecided, since the lowest states are too close to rank with confidence.", "The Ir ions lie on a symmetry axis and, by a rough count from the net moment, may have their d level partly filled, and no run started from a Jahn–Teller distortion that alternates from ion to ion. So r²SCAN could have missed a gap that needs such a distortion, or an order of the orbitals or charges.", "Spin–orbit coupling takes the ground state's density of states at the Fermi level from 0.16 to 0.20 per eV per atom.", "By the formula's charges, its Ir has four 5d electrons, and in an octahedron spin–orbit coupling usually leaves such an ion with no moment (J = 0). So the real crystal may well have no moments on Ir, and no order of them. In our tests K₂OsBr₆ and Ba₂YIrO₆ kept their moments even with the coupling, though both are really non-magnetic (Warzanowski et al., doi:10.1103/PhysRevB.108.125120, 2023; and Hammerath et al., arXiv:1707.06027, 2017)."]}, "run_times": {"this_property": ["Our DFT code, r²SCAN single point with density of states, 2 runs (15 atoms, 245 k-points, 1,521-point k-mesh for the density of states, spin-polarised): 37 to 41 s each on 16 vCPUs (AMD EPYC).", "Of these, the runs added for the analysis of the shells (methods run: r²SCAN) used 11 vCPU-minutes.", "Of these, the runs added for the analysis of the Fermi level (methods run: r²SCAN) used 9.9 vCPU-minutes.", "A calculation may also rest on runs that weren't added for it."]}}